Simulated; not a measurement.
{"formula": "YbFeO3", "space_group": "Pnma", "property": "a calculation that gave no result", "of": {"calculation": "magnetocrystalline anisotropy", "settings": {"functional": "r2SCAN", "self-consistent": true}}, "method": {"name": "magnetocrystalline anisotropy, for the crystal as relaxed in r²SCAN+U (U = 2.5 eV on Fe)", "program": "dft"}, "notes": ["The remaining notes are on the crystal's structure and ground state.", "A real form can lie above another if it is made at high pressure or temperature. DFT can also misrank two forms, as r²SCAN puts rutile above anatase, and hcp Co above bcc.", "r²SCAN binds trivalent Yb too weakly, by about 0.6 eV for each Yb atom beyond its usual error, and divalent YbCl₂ by 0.4, in our tests against measurement. It also puts Yb's filled 4f levels too high, which narrows the gap of a compound of divalent Yb or closes it.", "Beside the open 4f shell of trivalent Ce, Eu or Yb, the gap in r²SCAN+U usually opens at the 4f levels, and was 4 to 8 times too narrow in our tests on five oxides.", "r²SCAN+U can choose the wrong magnetic order, or give one to a crystal that really has none."], "caution": "The crystal's structure or ground state is in some doubt; see the notes after the results.", "structure": {"cell": {"a": 5.561, "b": 7.58, "c": 5.237}, "sites": [["Yb", "4c", 0.0703, 0.25, 0.4783], ["Fe", "4a", 0, 0, 0], ["O", "4c", 0.4537, 0.25, 0.6215], ["O", "8d", 0.1947, 0.5624, 0.691]], "relaxed_in": "r²SCAN+U (U = 2.5 eV on Fe)", "starting_structure": "a measured one from the Crystallography Open Database"}, "ground_state": {"method": "r²SCAN+U", "program": "dft", "energy_above_hull_meV_per_atom": 16, "magnetic_order": "antiferromagnetic", "kind_of_order_is_decided_in_this_method": false}, "notes_on_the_results": {"notes": ["The anisotropy is not settled, since the spins' response to spin–orbit coupling comes out unstable. An unstable response may be the method's fault, or the calculated collinear order may be no minimum.", "The remaining notes are on the crystal's structure and ground state.", "The crystal lies 16 meV per atom above another structure of this formula, one built by analogy in space group P6_3cm.", "The magnetic order is undecided, since the lowest states are too close to rank with confidence.", "The gap depends on the order: in r²SCAN+U and on the same k-points, another state, with a net moment of 1.0 μB per formula unit, has a gap that is 0.07 eV narrower.", "In its magnetic order, a distortion shifts atoms by up to 0.03 Å, which is averaged out in the structure that is given."]}, "run_times": {"this_calculation": ["r²SCAN single point with force-theorem magnetic anisotropy, stopped by an error, 3 runs (20 atoms, 90 k-points, spin-polarised): 5.1 to 7.9 min each on 16 vCPUs (AMD EPYC), summing to 20 min."]}}